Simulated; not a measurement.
{"series": "Er on Cd's site in different crystals", "what_changes": "the host, in order of its band gap", "about": "These values are gathered from the members' own records, and the series may have further members that aren't given here. A pair of members is compared in the methods that have both. The methods disagree on it if two put it in opposite orders, each by more than any stated margin, and it's otherwise too close to tell if one is within that margin. Signs are counted likewise. A percentage is null where the mean size is within the margin. Agreement between methods doesn't show that they're right.", "quantities": [{"quantity": "the donor level, at which it stops being positive, in eV below the conduction-band bottom", "methods_and_checks": ["Each member is one guest atom in a supercell at one k-point, corrected for the cell's size, and usually by a larger cell in r²SCAN, which in narrow gaps has four. With VASP its structures were searched for in PBEsol and relaxed in r²SCAN, with rVV10 where that is named. The hybrids HSE06 and DD-RSH-CAM, in our DFT code, start mainly from those and from each other's, and r²SCAN's levels are set against HSE06's band edges, so the three aren't independent. Spin–orbit coupling is left out. Where an element has several sites, members may be on different ones. A value that isn't settled is left out, and the members' own records have further doubts. On 104 measured levels r²SCAN was 14% of the gap off on average, which passed our mark. It missed on 3d metals on a site and in Ge. On 105 measured levels HSE06 was 13% of the gap off on average, which passed our mark. It missed on 3d metals on a site, on interstitials and in Ge. On 98 measured levels DD-RSH-CAM was 16% of the gap off on average, which passed our mark. It missed on 3d metals on a site, on interstitials, in Ge, on single acceptors, on interstitial hydrogen and on 3d metals. The tests of the method as it's run here weren't blind: the calculation, and our rules for which values count, were refined after results on those cases had been seen, though nothing was fitted to them. In earlier blind tests against measurement, all three passed our mark on hydrogen and missed it on single donors, and r²SCAN passed it on 3d metals and missed it on single acceptors. A level in the gap is never negative, so the tally of signs says nothing here."], "members": [{"member": "CdSe (P6_3mc)", "note": "A hydrogen-like model gives it in each method. Its 4f electrons are held in the core.", "r²SCAN+rVV10": 0.02, "HSE06": 0.02, "DD-RSH-CAM": 0.02}, {"member": "CdTe (F-43m)", "note": "A hydrogen-like model gives it in each method. Its 4f electrons are held in the core.", "r²SCAN+rVV10": 0.01, "HSE06": 0.01, "DD-RSH-CAM": 0.01}, {"member": "CdS (F-43m)", "note": "A hydrogen-like model gives it in each method. Its 4f electrons are held in the core.", "r²SCAN": 0.03, "HSE06": 0.03, "DD-RSH-CAM": 0.03}, {"member": "CdS (P6_3mc)", "note": "A hydrogen-like model gives it in each method. Its 4f electrons are held in the core.", "r²SCAN+rVV10": 0.03, "HSE06": 0.03, "DD-RSH-CAM": 0.03}, {"member": "Mg3CdTe4 (P-43m)", "note": "A hydrogen-like model gives it in r²SCAN+rVV10 and HSE06. Its 4f electrons are held in the core.", "r²SCAN+rVV10": 0.04, "HSE06": 0.04, "DD-RSH-CAM": 0.2}], "agreement": {"margin": 0.05, "all methods": {"on_each_member's_sign": {"agree": 0, "disagree": 0, "too_close_to_tell": 5}, "on_each_pair's_order": {"agree": 0, "disagree": 0, "too_close_to_tell": 10}}, "DD-RSH-CAM against HSE06": {"on_each_member's_sign": {"agree": 0, "disagree": 0, "too_close_to_tell": 5}, "on_each_pair's_order": {"agree": 0, "disagree": 0, "too_close_to_tell": 10}, "mean_difference": 0.032, "mean_absolute_difference_as_percent_of_the_mean_size": null, "mean_absolute_difference_in_changes_between_members_as_percent_of_their_mean_size": null}, "r²SCAN+rVV10 against HSE06": {"on_each_member's_sign": {"agree": 0, "disagree": 0, "too_close_to_tell": 4}, "on_each_pair's_order": {"agree": 0, "disagree": 0, "too_close_to_tell": 6}, "mean_difference": 0.0, "mean_absolute_difference_as_percent_of_the_mean_size": null, "mean_absolute_difference_in_changes_between_members_as_percent_of_their_mean_size": null}}}, {"quantity": "formation energy from the elements at 0 K, with the Fermi level in mid-gap, in eV", "methods_and_checks": ["The guest comes from its element at 0 K, and any atom that it replaces returns to its own, so no compound limits their chemical potentials. The Fermi level is in the middle of HSE06's gap, and each method has its own lowest charge there. The elements have r²SCAN's structures and magnetic orders in each method, but for weak moments and moves worth under 0.05 eV, and any change that r²SCAN found in a larger supercell is added in each. Unless it's noted otherwise, the r²SCAN and rev-vdW-DF2 values are VASP's, shifted by our DFT code's difference from it on single points in r²SCAN. The HSE06 value comes from the same code and supercells as its levels, with no dispersion forces. The rev-vdW-DF2 value comes from single points in VASP on r²SCAN's structures and spins, at each charge within 0.5 eV of the lowest in r²SCAN. HSE06's and rev-vdW-DF2's formation energies haven't been checked against measurements."], "members": [{"member": "CdSe (P6_3mc)", "note": "The 4f electrons of Er are held in the core, in the metal too, which may move all these values alike by some tenths of an eV. Its 4f electrons are held in the core.", "r²SCAN+rVV10": -2.92, "HSE06": -2.88, "rev-vdW-DF2": -2.6}, {"member": "CdTe (F-43m)", "note": "The 4f electrons of Er are held in the core, in the metal too, which may move all these values alike by some tenths of an eV. Its 4f electrons are held in the core.", "r²SCAN+rVV10": -1.76, "HSE06": -1.69, "rev-vdW-DF2": -1.44}, {"member": "CdS (F-43m)", "note": "The 4f electrons of Er are held in the core, in the metal too, which may move all these values alike by some tenths of an eV. Its 4f electrons are held in the core.", "r²SCAN": -3.39, "HSE06": -3.38, "rev-vdW-DF2": -3.09}, {"member": "CdS (P6_3mc)", "note": "The 4f electrons of Er are held in the core, in the metal too, which may move all these values alike by some tenths of an eV. Its 4f electrons are held in the core.", "r²SCAN+rVV10": -3.33, "HSE06": -3.31, "rev-vdW-DF2": -3.03}, {"member": "Mg3CdTe4 (P-43m)", "note": "The 4f electrons of Er are held in the core, in the metal too, which may move all these values alike by some tenths of an eV. Its 4f electrons are held in the core.", "r²SCAN+rVV10": -1.57, "HSE06": -1.5, "rev-vdW-DF2": -1.26}], "agreement": {"margin": 0.1, "all methods": {"on_each_member's_sign": {"agree": 5, "disagree": 0}, "on_each_pair's_order": {"agree": 9, "disagree": 0, "too_close_to_tell": 1}}, "rev-vdW-DF2 against HSE06": {"on_each_member's_sign": {"agree": 5, "disagree": 0}, "on_each_pair's_order": {"agree": 9, "disagree": 0, "too_close_to_tell": 1}, "mean_difference": 0.268, "mean_absolute_difference_as_percent_of_the_mean_size": 10.5, "mean_absolute_difference_in_changes_between_members_as_percent_of_their_mean_size": 2.4}, "r²SCAN+rVV10 against HSE06": {"on_each_member's_sign": {"agree": 4, "disagree": 0}, "on_each_pair's_order": {"agree": 6, "disagree": 0}, "mean_difference": -0.05, "mean_absolute_difference_as_percent_of_the_mean_size": 2.1, "mean_absolute_difference_in_changes_between_members_as_percent_of_their_mean_size": 2.7}}}]}